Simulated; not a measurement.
{"material": "amorphous Ti₀.₈Al₀.₂O₁.₃₈N₀.₃₅ on GaN", "family": "amorphous insulators on GaN and silicon carbide", "design": {"channel": "GaN", "host": "Ti", "guest": "Al", "share": 0.2, "nitrogen": 0.2}, "what": "one cell of amorphous Ti₀.₈Al₀.₂O₁.₃₈N₀.₃₅", "formula": "Al8Ti32N14O55", "method": "Quenched from the melt with the learned potential PET-MAD, which also gave the vibrations, and relaxed with its cell in r²SCAN (our DFT code). The gap with vibrations is from one snapshot, so its difference from the gap at rest is noisy. A gap is at Γ. It passes over one filled level for every 20 anions, and up to as many empty ones that are spread over fewer than ten atoms. The optical permittivity is from r²SCAN in VASP.", "check_against_measurements": {"summary": "Barriers for holes were compared with 18 photoemission values from three groups, mostly of simple oxides on GaN. A change of insulator within one group's values was 0.63 eV off, against 1.03 eV for predicting no change, but among the metal oxides alone it was hardly better than predicting no change. Barriers for electrons failed the same check (1.6 eV off, no better than no change), and oxynitrides, the interface's own dipole and the other properties are unchecked.", "properties": {"barrier for holes": {"bar": "missed, with an error in a change of 0.63 eV, where 0.5 was allowed and predicting no change gives 1.03", "least_change_taken_as_resolved": "0.65 eV"}}, "failed": {"barrier for electrons": "an error in a change of 1.63 eV, against a bar of 0.50 and 1.60 for predicting no change"}}, "known_limit": "Against 12 measured cases on GaN and SiC, ten of this method's conduction edges were within about 0.8 eV, as often high as low. MgO's was about 3 eV too low, and that of an oxide of Al and Ti 1.5 eV too high. So a change in the barrier for electrons between insulators was no better than predicting none.", "caveats": ["By our own rule, a cell is partly crystallised if its cations' strongest Bragg peak is over half a perfect crystal's. Glassy ones have 0.15 to 0.4 of it, and some lie between.", "The hybrid's gaps of these glasses can miss those of real films by about 2 eV either way. Silica's is 9.9 eV against a measured 8.9 (Afanas'ev and Stesmans, 2000), and MgO's barriers on GaN are 2.3 eV for holes and 0.1 for electrons, against a measured 1.2 and 2.8 (Supardan and colleagues, 2019)."], "quench_ps": 13.8, "partly_crystallised": false, "gap_ev": {"r2scan": 2.582, "hse06": 3.56, "dielectric_dependent_pbe0": 3.788, "dielectric_dependent_pbe0_with_vibrations": 3.536}, "cations": {"Al": {"anions_around": 4.5, "median_bond_angstrom": 1.801}, "Ti": {"anions_around": 5.406, "median_bond_angstrom": 1.947}}, "largest_force_left_ev_angstrom": 0.04, "structure_from_learned_potential": {"lattice_angstrom": [[10.887, 0.0, 0.0], [0.0, 10.887, 0.0], [0.0, 0.0, 10.887]], "sites_fractional": [["Al", 0.8881, 0.7014, 0.1829], ["N", 0.9224, 0.4545, 0.0135], ["N", 0.6816, 0.4521, 0.9713], ["Ti", 0.5258, 0.3381, 0.9661], ["O", 0.3495, 0.0934, 0.5004], ["N", 0.8333, 0.1891, 0.0013], ["O", 0.6154, 0.0378, 0.6294], ["O", 0.4458, 0.3361, 0.5785], ["O", 0.8502, 0.643, 0.4943], ["O", 0.5501, 0.2544, 0.8146], ["Ti", 0.6312, 0.5589, 0.1064], ["O", 0.8344, 0.916, 0.7], ["O", 0.2386, 0.1831, 0.3127], ["N", 0.3555, 0.6351, 0.2554], ["O", 0.7047, 0.43, 0.2122], ["Al", 0.7703, 0.0082, 0.5767], ["Ti", 0.0262, 0.469, 0.1582], ["O", 0.9723, 0.0401, 0.8456], ["Al", 0.0432, 0.9663, 0.3134], ["Ti", 0.8107, 0.5672, 0.9086], ["O", 0.1053, 0.5123, 0.6078], ["Al", 0.2726, 0.0693, 0.644], ["Ti", 0.924, 0.1975, 0.8539], ["Ti", 0.7874, 0.5274, 0.3898], ["Ti", 0.7242, 0.0485, 0.0467], ["O", 0.0353, 0.6566, 0.1034], ["O", 0.0899, 0.2176, 0.9371], ["O", 0.3541, 0.7014, 0.82], ["Ti", 0.3083, 0.9683, 0.1005], ["Ti", 0.3165, 0.4768, 0.1895], ["O", 0.2073, 0.3469, 0.511], ["O", 0.9043, 0.5552, 0.2663], ["O", 0.2297, 0.2065, 0.7118], ["Ti", 0.0789, 0.7278, 0.9501], ["Ti", 0.3689, 0.2753, 0.4421], ["O", 0.4586, 0.4788, 0.8386], ["Ti", 0.8078, 0.3449, 0.0785], ["O", 0.4948, 0.2492, 0.342], ["N", 0.6965, 0.7066, 0.8571], ["N", 0.1231, 0.0414, 0.1358], ["Ti", 0.2961, 0.5447, 0.8703], ["Al", 0.6345, 0.1206, 0.771], ["O", 0.7315, 0.2091, 0.2615], ["O", 0.5487, 0.7389, 0.2112], ["Al", 0.5909, 0.3013, 0.2249], ["Ti", 0.4731, 0.6561, 0.3892], ["Ti", 0.4061, 0.7207, 0.1025], ["Ti", 0.8799, 0.799, 0.4274], ["O", 0.6116, 0.565, 0.3901], ["Ti", 0.0131, 0.6124, 0.7068], ["N", 0.1496, 0.8735, 0.8827], ["O", 0.9827, 0.9265, 0.4699], ["Ti", 0.8599, 0.2309, 0.354], ["Ti", 0.537, 0.659, 0.804], ["Ti", 0.8395, 0.2982, 0.6093], ["O", 0.1362, 0.9819, 0.6467], ["Ti", 0.7787, 0.8514, 0.8627], ["O", 0.5707, 0.5709, 0.6676], ["O", 0.4865, 0.4295, 0.1442], ["O", 0.1552, 0.6888, 0.4399], ["O", 0.3299, 0.4137, 0.3439], ["O", 0.8294, 0.1493, 0.5134], ["N", 0.277, 0.0666, 0.9394], ["O", 0.8198, 0.9169, 0.024], ["O", 0.657, 0.9823, 0.1934], ["N", 0.1966, 0.91, 0.3604], ["O", 0.7678, 0.7535, 0.2898], ["N", 0.0391, 0.7614, 0.6323], ["O", 0.9507, 0.3186, 0.2121], ["O", 0.9946, 0.1229, 0.3192], ["O", 0.7886, 0.176, 0.7465], ["Ti", 0.4821, 0.9061, 0.5987], ["N", 0.9357, 0.7544, 0.8654], ["O", 0.8721, 0.5286, 0.7573], ["Ti", 0.2498, 0.2387, 0.8841], ["Ti", 0.3312, 0.8883, 0.8524], ["O", 0.4011, 0.0048, 0.2293], ["O", 0.3932, 0.0037, 0.732], ["O", 0.5353, 0.8082, 0.7094], ["O", 0.1458, 0.543, 0.2777], ["O", 0.3622, 0.5862, 0.5012], ["O", 0.6949, 0.3652, 0.6462], ["O", 0.5163, 0.826, 0.4357], ["O", 0.2862, 0.5738, 0.0341], ["O", 0.7734, 0.6488, 0.0776], ["O", 0.5151, 0.6374, 0.0014], ["O", 0.3214, 0.8465, 0.5789], ["Ti", 0.1114, 0.2033, 0.2077], ["Ti", 0.2186, 0.5184, 0.4522], ["O", 0.1676, 0.3617, 0.1419], ["N", 0.8515, 0.377, 0.4511], ["O", 0.7443, 0.9105, 0.4482], ["N", 0.4133, 0.8734, 0.9987], ["Ti", 0.1501, 0.7302, 0.2673], ["O", 0.3603, 0.3099, 0.9848], ["Ti", 0.5417, 0.4061, 0.69], ["Ti", 0.1638, 0.8435, 0.5218], ["Ti", 0.638, 0.862, 0.3012], ["Al", 0.3045, 0.036, 0.3535], ["N", 0.9876, 0.8092, 0.2712], ["O", 0.2377, 0.8057, 0.1314], ["O", 0.5965, 0.2284, 0.0718], ["O", 0.1286, 0.6091, 0.8408], ["Al", 0.1453, 0.3513, 0.6632], ["O", 0.2215, 0.4042, 0.8038], ["O", 0.6578, 0.0115, 0.8913], ["Ti", 0.0155, 0.8892, 0.7393], ["Ti", 0.1085, 0.0377, 0.9631], ["O", 0.9883, 0.299, 0.7039]]}, "structure_after_r2scan": {"lattice_angstrom": [[10.962, -0.068, 0.004], [-0.068, 10.834, 0.211], [0.004, 0.211, 10.96]], "sites_fractional": [["Al", 0.8798, 0.7098, 0.1805], ["N", 0.927, 0.4656, 0.0154], ["N", 0.6862, 0.4499, 0.9646], ["Ti", 0.5242, 0.3279, 0.9669], ["O", 0.3437, 0.0989, 0.4983], ["N", 0.8402, 0.1897, 0.003], ["O", 0.6176, 0.0406, 0.6297], ["O", 0.4459, 0.3402, 0.58], ["O", 0.8527, 0.647, 0.4947], ["O", 0.5507, 0.2514, 0.8146], ["Ti", 0.6365, 0.5448, 0.0952], ["O", 0.8359, 0.9175, 0.6999], ["O", 0.2278, 0.1874, 0.3083], ["N", 0.3833, 0.6097, 0.245], ["O", 0.7063, 0.4185, 0.2043], ["Al", 0.7694, 0.0096, 0.5774], ["Ti", 0.0258, 0.476, 0.1626], ["O", 0.9712, 0.0366, 0.8474], ["Al", 0.0417, 0.9688, 0.314], ["Ti", 0.8138, 0.5758, 0.9012], ["O", 0.1085, 0.5101, 0.6043], ["Al", 0.2717, 0.0701, 0.6429], ["Ti", 0.9256, 0.1956, 0.8526], ["Ti", 0.7902, 0.5309, 0.3938], ["Ti", 0.7274, 0.0484, 0.0416], ["O", 0.0331, 0.6681, 0.1091], ["O", 0.0902, 0.2139, 0.9395], ["O", 0.356, 0.698, 0.8197], ["Ti", 0.3067, 0.9675, 0.1058], ["Ti", 0.3272, 0.4643, 0.1793], ["O", 0.2092, 0.346, 0.513], ["O", 0.898, 0.5611, 0.2667], ["O", 0.2253, 0.202, 0.7122], ["Ti", 0.0718, 0.7145, 0.9468], ["Ti", 0.3696, 0.28, 0.445], ["O", 0.4598, 0.4755, 0.8464], ["Ti", 0.8139, 0.3476, 0.0748], ["O", 0.491, 0.2504, 0.3426], ["N", 0.6954, 0.7084, 0.8541], ["N", 0.125, 0.0381, 0.1363], ["Ti", 0.2967, 0.5443, 0.8714], ["Al", 0.6353, 0.1212, 0.7682], ["O", 0.7261, 0.2022, 0.2852], ["O", 0.5319, 0.7725, 0.2229], ["Al", 0.5944, 0.288, 0.225], ["Ti", 0.4813, 0.6582, 0.3819], ["Ti", 0.415, 0.7226, 0.1082], ["Ti", 0.8752, 0.8045, 0.4251], ["O", 0.6177, 0.5664, 0.3848], ["Ti", 0.0168, 0.6033, 0.703], ["N", 0.143, 0.8647, 0.8892], ["O", 0.9828, 0.9224, 0.4712], ["Ti", 0.8606, 0.231, 0.3598], ["Ti", 0.5366, 0.6564, 0.8062], ["Ti", 0.8405, 0.3022, 0.6111], ["O", 0.1383, 0.9779, 0.6475], ["Ti", 0.7769, 0.8544, 0.8628], ["O", 0.5691, 0.5714, 0.671], ["O", 0.4895, 0.4117, 0.1334], ["O", 0.154, 0.69, 0.4394], ["O", 0.3197, 0.41, 0.3394], ["O", 0.8384, 0.1514, 0.5217], ["N", 0.2698, 0.0574, 0.9318], ["O", 0.8185, 0.9117, 0.0241], ["O", 0.6606, 0.9938, 0.1904], ["N", 0.1928, 0.9169, 0.3642], ["O", 0.7625, 0.7654, 0.2873], ["N", 0.0425, 0.7597, 0.6404], ["O", 0.9464, 0.3239, 0.212], ["O", 0.988, 0.1218, 0.3114], ["O", 0.7887, 0.1801, 0.7499], ["Ti", 0.4821, 0.9056, 0.5982], ["N", 0.9281, 0.7482, 0.87], ["O", 0.8712, 0.526, 0.7559], ["Ti", 0.2472, 0.2354, 0.8812], ["Ti", 0.3239, 0.8953, 0.8578], ["O", 0.396, 0.0218, 0.2274], ["O", 0.3919, 0.0019, 0.7285], ["O", 0.5361, 0.807, 0.7095], ["O", 0.1459, 0.5517, 0.2776], ["O", 0.3636, 0.5864, 0.4881], ["O", 0.6922, 0.3657, 0.6388], ["O", 0.5209, 0.8292, 0.4426], ["O", 0.2833, 0.5709, 0.0328], ["O", 0.7693, 0.6484, 0.0783], ["O", 0.5191, 0.641, 0.0076], ["O", 0.3227, 0.846, 0.5764], ["Ti", 0.106, 0.2046, 0.2014], ["Ti", 0.2187, 0.5182, 0.4469], ["O", 0.1623, 0.3668, 0.1412], ["N", 0.8572, 0.3793, 0.4524], ["O", 0.7453, 0.9196, 0.4481], ["N", 0.4083, 0.8758, 0.9993], ["Ti", 0.1389, 0.7357, 0.271], ["O", 0.3607, 0.2912, 0.9864], ["Ti", 0.543, 0.4048, 0.6915], ["Ti", 0.1667, 0.8421, 0.523], ["Ti", 0.6387, 0.8762, 0.3056], ["Al", 0.3, 0.0449, 0.352], ["N", 0.9814, 0.8149, 0.2705], ["O", 0.2525, 0.8027, 0.1557], ["O", 0.6057, 0.2205, 0.0725], ["O", 0.1272, 0.5996, 0.8383], ["Al", 0.1477, 0.3496, 0.663], ["O", 0.2283, 0.3999, 0.7997], ["O", 0.6604, 0.0096, 0.8886], ["Ti", 0.0153, 0.8879, 0.7387], ["Ti", 0.1039, 0.0308, 0.966], ["O", 0.9905, 0.3003, 0.7059]]}, "run_times": ["r²SCAN and HSE06 on the channel's crystal in our DFT code (4 atoms): 11 s on 16 vCPUs (Intel Xeon).", "melt, quench and vibrations of the glass with PET-MAD, 6 runs (109 atoms): 1,982 to 2,164 s each on 4 vCPUs (AMD EPYC).", "r²SCAN relaxation of the glass in our DFT code, 6 runs (109 atoms): 242 to 637 s each on 16 vCPUs (AMD EPYC).", "levels of the glass in our DFT code, once with HSE06 and twice with dielectric-dependent PBE0, 6 runs (109 atoms): 271 to 1,607 s each on 16 vCPUs (AMD EPYC, Intel Xeon).", "melt and quench of the insulator on the channel with PET-MAD, 10 runs (299 atoms): 1,176 to 2,366 s each on 16 vCPUs (AMD EPYC).", "r²SCAN relaxation of the stack in our DFT code, 10 runs (389 atoms): 447 to 1,039 s each on 16 vCPUs (AMD EPYC, Intel Xeon)."]}